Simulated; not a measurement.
{"formula": "Sr2Pb2GdCu3O8", "space_group": "P4/mmm", "property": "relaxed structure and formation energy", "method": {"name": "r²SCAN", "program": "dft", "known_error": "On oxides and halides in our tests, it missed measured formation enthalpies by 0.07 eV per atom and volumes by 1% on average. Its competing phases and elements may have used any of our builds. Put on one zero, their energies agreed within 0.13 meV per atom in nine of ten, but about one magnetic run in fifty ended in another state."}, "notes": ["The values with spin–orbit coupling rest on a further run, with no atom moved and the spins started along c. All the others leave it out. In our tests on four compounds of Pb, formation energies lay 0.12 eV per atom below measured enthalpies on average without the coupling, and 0.03 below with it.", "The hull is built from a list of measured and predicted phases of these elements, in the same method. Most of those were relaxed by a learned potential and then loosely by DFT, which in a few left the potential's cell as it was.", "In our tests the cohesive energies of 22 transition metals missed by 0.4 eV per atom on average, and a compound carries its elements' errors in proportion.", "Without spin–orbit coupling, which lowers free atoms of Tl, Pb, Bi and Po, the cohesive energy is too high.", "A label such as Cu1 counts that element's sites, in the structure's order.", "Our list of phases has no other structure of this formula, so none was compared.", "r²SCAN binds monovalent Cu in oxides too weakly against divalent Cu and the metal, by about 0.1 eV for each Cu atom in our test against measurement. So it makes Cu₂O unstable against CuO and Cu, though the real one is stable.", "Its gap is called direct or indirect in the zone of the magnetic cell, which is twice as large as the crystal's primitive cell and folds its bands.", "With spin–orbit coupling a gap in r²SCAN is usually too narrow, so it needn't be nearer the real one than the gap without.", "r²SCAN can choose the wrong magnetic order, or give one to a crystal that really has none."], "caution": "Some of these results are doubtful; see the notes after them.", "values": {"formation_energy_eV_per_atom": -1.901, "energy_above_hull_meV_per_atom": 11, "cohesive_energy_eV_per_atom": 4.88, "band_gap_eV": 0.48, "gap_is_direct": false, "least_direct_gap_eV": 0.59, "density_g_per_cm3": 7.69, "volume_Å3_per_atom": 14.39, "magnetic_order": "antiferromagnetic", "kind_of_order_is_decided_in_this_method": true, "net_moment_μB_per_formula_unit": 0.0, "formation_energy_with_spin_orbit_eV_per_atom": -1.863, "band_gap_with_spin_orbit_eV": 0.0, "dimensions_of_bonding": 3, "is_polar": false, "nearest_neighbours_Å": {"Cu–O": 1.84, "Pb–O": 2.15, "Gd–O": 2.42, "Sr–O": 2.57}, "neighbours": {"Sr": "9 O (1 at 2.57, 4 at 2.74 and 4 at 2.77 Å)", "Pb": "5 O (1 at 2.15 and 4 at 2.70 Å)", "Gd": "8 O at 2.42 Å [GdO₈ cube]", "Cu1": "2 O at 1.84 Å (180° apart)", "Cu2": "5 O (4 at 1.92 and 1 at 2.31 Å) [CuO₅ square pyramid]", "O1": "1 Cu at 1.84 Å, 1 Sr at 2.57 Å and 4 Pb at 2.70 Å", "O2": "1 Pb at 2.15 Å, 1 Cu at 2.31 Å (Pb–O–Cu 180°) and 4 Sr at 2.74 Å", "O3": "2 Cu at 1.92 Å (170° apart), 2 Gd at 2.42 Å and 2 Sr at 2.77 Å"}, "shortest_distances_of_other_pairs_Å": {"Gd–Cu": 3.17, "Pb–Cu": 3.23, "Sr–Cu": 3.26, "Cu–Cu": 3.33, "Sr–Gd": 3.5, "Pb–Pb": 3.57, "Sr–Pb": 3.77, "Sr–Sr": 3.82, "Gd–Gd": 3.82}, "lowest_mixture_of_other_formulas": [{"formula": "SrCuO2", "space_group": "Cmcm", "share_of_atoms": 0.5, "formation_energy_eV_per_atom": -1.941, "structure_is_from": "the Materials Project"}, {"formula": "PbO", "space_group": "P4/nmm", "share_of_atoms": 0.25, "formation_energy_eV_per_atom": -1.248, "structure_is_from": "the Materials Project"}, {"formula": "Gd2O3", "space_group": "Ia-3", "share_of_atoms": 0.156, "formation_energy_eV_per_atom": -3.722, "structure_is_from": "the Materials Project"}, {"formula": "CuO", "space_group": "C2/c", "share_of_atoms": 0.062, "formation_energy_eV_per_atom": -0.771, "structure_is_from": "the Materials Project"}, {"formula": "Cu", "share_of_atoms": 0.031}], "energy_above_that_mixture_meV_per_atom": 11}, "structure": {"cell": {"a": 3.816, "c": 15.814}, "sites": [["Sr", "2g", 0, 0, 0.2211], ["Pb", "2h", 0.5, 0.5, 0.3873], ["Gd", "1a", 0, 0, 0], ["Cu", "1b", 0, 0, 0.5], ["Cu", "2h", 0.5, 0.5, 0.1053], ["O", "2g", 0, 0, 0.3836], ["O", "2h", 0.5, 0.5, 0.2511], ["O", "4i", 0, 0.5, 0.0944]], "relaxed_in": "r²SCAN", "before_relaxation": {"source": "a calculated one from the Materials Project", "space_group": "P4/mmm", "cell": {"a": 3.846, "c": 16.042}, "sites": [["Sr", "2g", 0, 0, 0.2219], ["Pb", "2h", 0.5, 0.5, 0.3878], ["Gd", "1a", 0, 0, 0], ["Cu", "1b", 0, 0, 0.5], ["Cu", "2h", 0.5, 0.5, 0.1064], ["O", "2g", 0, 0, 0.384], ["O", "2h", 0.5, 0.5, 0.2517], ["O", "4i", 0, 0.5, 0.0937]]}}, "notes_on_the_results": {"notes": ["A learned potential took the relaxation's first steps, and DFT finished it. Its relaxation looked for no distortion of lower symmetry, except any that an order of spins or orbitals brings. A separate calculation of its harmonic phonons, in the same method, gave an imaginary mode. That may mean that the crystal would distort at 0 K, but in a metal or a magnet it can also be only an error of that calculation. These values are for the structure as given.", "Through its 9 O, Sr shares faces with 4 Sr, 1 Gd and 4 Cu, edges with 4 Pb, and corners with 4 Sr, 4 Gd and 1 Cu. Through its 5 O, Pb shares edges with 4 Sr and 4 Pb, and corners with 4 Pb (Pb–O–Pb 178°) and 5 Cu. Through its 8 O, Gd shares faces with 2 Sr, edges with 4 Gd and 8 Cu, and corners with 8 Sr. Through its 2 O, Cu1 shares corners with 2 Sr and 8 Pb. Through its 5 O, Cu2 shares faces with 4 Sr, edges with 4 Gd, and corners with 1 Pb and 4 Cu (Cu–O–Cu 170°).", "The formation energy is relative to fcc Sr (ferromagnetic in r²SCAN, unlike the real metal; the moments lower that metal by about 8 meV per Sr atom), fcc Pb, ferromagnetic hcp Gd, fcc Cu and O₂ molecules.", "The relaxed crystal is itself among the listed phases, one from the Materials Project, and the Materials Project or the COD lists a sample in its space group.", "With spin–orbit coupling it has no gap, as the valence and conduction bands overlap by at least 0.70 eV.", "Without a U, the gap in r²SCAN of a compound with moments on an open d shell can be several times too narrow."]}, "run_times": {"relaxation_and_ground_state": ["r²SCAN single point, 13 runs (spin-polarised): from 13 s (16 atoms, 36 k-points) to 3.2 min (16 atoms, 392 k-points) on 4 vCPUs, summing to 12 min.", "r²SCAN single point (32 atoms, 72 k-points, spin-polarised, light settings): 3 s on one H100 GPU.", "r²SCAN relaxation, 2 runs (spin-polarised, 5 steps): 72 s (16 atoms, 196 k-points) and 4.0 min (32 atoms, 100 k-points) on 4 vCPUs (Intel Xeon 6975P-C).", "r²SCAN single point (16 atoms, 36 k-points, spin-polarised): 18 s on 4 vCPUs (AMD EPYC).", "r²SCAN relaxation (16 atoms, 196 k-points, spin-polarised, 7 steps): 24 s on 16 vCPUs (AMD EPYC).", "r²SCAN single point with band energies, 2 runs (32 atoms, 100 k-points, spin-polarised): 5 s (bands at 7 k-points) and 6 s (bands at 42 k-points) on one H100 GPU.", "r²SCAN single point with band energies, 2 runs (32 atoms, spin-polarised): 37 s (100 k-points, bands at 7 k-points) and 40 s (32 k-points, bands at 12 k-points) on 16 vCPUs (AMD EPYC).", "r²SCAN single point with band energies, 3 runs (32 atoms, 100 k-points, bands at 7 k-points, spin-polarised): 3.0 to 8.3 min each on 4 vCPUs, summing to 14 min.", "r²SCAN+SOC single point with band energies (32 atoms, 32 k-points, bands at 12 k-points): 23 s on one H100 GPU.", "Together these used 2.6 vCPU-hours and 38 s of an H100."]}}